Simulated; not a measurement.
{"formula": "Ca2CoSn2", "space_group": "C2/m", "property": "orbital make-up of the electronic states", "method": {"name": "r²SCAN, with Löwdin's projections of the states", "program": "our DFT code", "known_error": "In our tests on 61 crystals, our DFT code and VASP agreed within 0.05 eV on a centre and 1 point on a share nine times in ten, but another choice of orbitals often changes a share by 10 to 60% of itself, and typically moves a centre by 0.1 eV, or by 0.3 for an early metal's d and 0.7 for a metal's p."}, "notes": ["Our DFT code projects the states on free atoms' orbitals, made orthogonal by Löwdin's method, and our own script averages over energy, so counts and shares are approximate.", "A shell's centre is the mean energy of the middle 80% of its filled states, over all its element's atoms, and its marks are the means around their 10% and 90% points. Its count includes its share of the bonds, so a formally empty shell has one too.", "Energies are from the Fermi level, and states are counted down to −12 eV, or −17 for Sn 5s and Sn 5p. A shell may have gaps between its marks, so its centre is a mean and needn't be a level. Weight in a distant band can pull a mark far out, and the centre too.", "Densities of states are of both spins, and are converged to about 5%, except beside narrow peaks and in dips. Those at the Fermi level are averaged over about 0.1 eV, so beside a steep edge they take in its tail.", "The rest of the states lies in shells that aren't named, such as most elements' outer s, or in no orbital, as between the atoms. Most metals' empty p shells aren't projected on, so their neighbours' counts and shares take in part of that weight.", "The empty d shell of Ca is projected on for the shares, and not for the counts.", "The d shell of Ca is wide enough to take in part of the neighbours' states, so its weight at the Fermi level can be too high.", "These states are calculated without spin–orbit coupling, which would split Sn 5p.", "The remaining notes are on the crystal's structure and ground state.", "r²SCAN puts the magnetic metals Cr, Fe and Co too low in energy beside many of their compounds, so one that has been made can seem unstable, most of all where that element is among its competing phases.", "A non-collinear magnetic order, of which none was calculated, may be lower.", "r²SCAN can give a metal moments that are too large, or that the real one lacks, and can choose the wrong order."], "caution": "The crystal's structure or ground state is in some doubt; see the notes after the results.", "structure": {"cell": {"a": 11.312, "b": 4.62, "c": 11.107, "beta": 118.91}, "sites": [["Ca", "4i", -0.0094, 0, 0.1647], ["Ca", "4i", 0.1846, 0, 0.6036], ["Co", "4i", 0.2802, 0, 0.1333], ["Sn", "4i", 0.345, 0, 0.9319], ["Sn", "4i", 0.4885, 0, 0.6279]], "relaxed_in": "r²SCAN", "starting_structure": "a calculated one from the Alexandria database"}, "values": {"filled_shells": {"Co 3d": {"electrons_per_atom": 7.8, "centre_eV": -2.34, "lower_mark_eV": -3.6, "upper_mark_eV": -0.8}, "Sn 5s": {"electrons_per_atom": 1.6, "centre_eV": -7.37, "lower_mark_eV": -8.8, "upper_mark_eV": -3.9}, "Sn 5p": {"electrons_per_atom": 3.7, "centre_eV": -2.12, "lower_mark_eV": -4.4, "upper_mark_eV": -0.5}}, "states_at_the_fermi_level_per_eV_per_atom": 0.45, "mean_states_per_eV_per_atom_in_ranges_from_the_fermi_level": {"−1.5 to 0 eV": 0.75, "−0.3 to 0 eV": 0.46, "0 to 0.3 eV": 0.39, "0 to 1.5 eV": 0.57}, "shares_at_the_fermi_level_percent": {"Sn 5p": 34, "Co 3d": 32, "Ca 3d": 25, "Sn 5s": 2, "the rest": 7}, "states_at_the_fermi_level_per_eV_per_atom_of_its_element": {"Ca 3d": 0.28, "Co 3d": 0.73, "Sn 5s": 0.019, "Sn 5p": 0.39}}, "ground_state": {"method": "r²SCAN", "program": "our DFT code", "energy_above_hull_meV_per_atom": 129, "magnetic_order": "antiferromagnetic"}, "notes_on_the_results": {"notes": ["Within 1.5 eV of the Fermi level the density of states, per eV and atom and averaged over about 0.1 eV, is highest (1.11) at −1.40 eV. Within 1.5 eV of the Fermi level it is lowest (0.36) at +0.35 eV.", "The remaining notes are on the crystal's structure and ground state.", "In its magnetic order, a distortion strains the crystal by up to 0.3% and shifts atoms by up to 0.02 Å, which is averaged out in the structure that is given."]}, "run_times": {"this_property": ["Our DFT code, r²SCAN single point with density of states, 2 runs (20 atoms, 120 k-points, 672-point k-mesh for the density of states, spin-polarised): 25 min each on 32 vCPUs (Intel Xeon).", "Of these, the runs added for the analysis of the shells (methods run: r²SCAN) used 13 vCPU-hours.", "Of these, the runs added for the analysis of the Fermi level (methods run: r²SCAN) used 13 vCPU-hours.", "A calculation may also rest on runs that weren't added for it."]}}